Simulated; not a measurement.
{"title": "H₂O breaking the Ge–Si dimer bond of (*Ge)(*Si)(*SiH)GeH, on Si₀.₅Ge₀.₅(100)-(2×1), with one H on each dimer atom, at site 5", "sort": "cleavage of a dimer bond", "process": "chemical etching, by neutral molecules or atoms in a vacuum, with no ions, light or solvent", "equation": "(*Ge)(*Si)(*SiH)GeH + H₂O(g) → (*Ge)(*Si)GeH(OH) + *SiH₂", "notation": "A star marks an atom that is bound to the rest of the solid, a dot a dangling bond, and (g) one molecule or atom in the gas.", "surface": "Si₀.₅Ge₀.₅(100)-(2×1), with one H on each dimer atom.", "molecules": ["H₂O, water"], "series": [{"series": "A molecule breaks one of a surface atom's bonds (the proton's relay: none; the surface: Si₀.₅Ge₀.₅(100)-(2×1), with one H on each dimer atom; the site: 5; the bond: to *SiH (a dimer bond); the atom's end groups: H; the atom's bonds to the solid: 3)", "what_changes": "the etchant", "here": "H₂O"}, {"series": "A molecule breaks one of a surface atom's bonds (the etchant: H₂O; the proton's relay: none; the surface: Si₀.₅Ge₀.₅(100)-(2×1), with one H on each dimer atom; the site: 5; the atom's end groups: H; the atom's bonds to the solid: 3; the kind of bond: one to the solid)", "what_changes": "the bond", "here": "to *SiH (a dimer bond)"}, {"series": "A molecule breaks one of a surface atom's bonds (the etchant: H₂O; the proton's relay: none; the surface: Si₀.₅Ge₀.₅(100)-(2×1), with one H on each dimer atom; the site: 5; the bond: to *SiH (a dimer bond); the atom's bonds to the solid: 3)", "what_changes": "the atom's end groups", "here": "H"}, {"series": "A molecule breaks one of a surface atom's bonds (the etchant: H₂O; the proton's relay: none; the atom's end groups: H; the atom's bonds to the solid: 3; the kind of bond: one to the solid)", "what_changes": "the surface and its site, and where an atom has unlike bonds the one that breaks", "here": "Si₀.₅Ge₀.₅(100)-(2×1), with one H on each dimer atom; site 5; (*Ge)(*Si)(*SiH)GeH; bond to *SiH (a dimer bond)"}], "method": {"slab": "The slab was cut from the bulk crystal, with 7 atomic layers and an H-capped back. The lowest 2 layers and their H are held. For this record DFT relaxed all but the 32 held atoms of the slab's 80 (Ge₂₈Si₂₈H₂₄), in a periodic cell of 11.07 by 11.07 Å at 90° (1.22 nm²) that is 25 Å high. The cell's sides and the held atoms' places were set beforehand, with our DFT code, another plane-wave PAW code.", "dft": "Plane-wave PAW DFT in VASP 6.6.1, with a cutoff of 500 eV, a 2×2 mesh of k-points shifted from Γ by 0.5 and 0.5 of a step, Gaussian smearing of 0.01 eV and a dipole correction. Each gas is one molecule in a box, at the same cutoff. The PAW datasets are VASP's Ge_GW, Ge_d, H_GW, O_GW_new and Si, whose projectors are applied in real space on slabs. Of an element's two, the one with the d shell as valence is for its atoms in the bonds that the search named, those that leave, those bound to N, O or F before the step, and a gas's. Structures were converged on r²SCAN+rVV10's own forces, to 0.03 eV/Å unless a doubt says otherwise, by our optimiser, in which a learned potential only chooses the next point. A few later relaxations took BFGS steps instead. Each energy is then a single point from a fresh start, with its total moment held at a whole number. Where a closed shell on a slab had orbitals that polarise easily, or a narrow gap, a start with opposed moments was tried too, and a triplet if that won, if the gap was narrow or, in r²SCAN+rVV10, if one atom had filled and empty levels close together. A molecule with a small gap was tried at other total moments. Other methods began from r²SCAN+rVV10's moments, and on a slab kept an open shell's total. The lowest state is given, and that search can miss a lower one. The values in HSE06-D3(BJ), rev-vdW-DF2 and RPBE are such single points on r²SCAN+rVV10's structures, and not those methods' own minima or saddles. RPBE has no dispersion term, so can put a state that dispersion binds, as it does a large adsorbed molecule, far too high. Short launches in RPBE start each run, seed its spins, and print the charges of r²SCAN+rVV10's orbitals, which they then hold still. Their energies and forces, of which VASP can warn, aren't used. HSE06's exact exchange is on VASP's coarser grid (PRECFOCK = Fast), which by an estimate puts about 1% of such cases off by 0.02 to 0.05 eV, or over 10% of a small value.", "search": "Paths were searched with the potential PET-MAD (PET-MAD-S 1.6, learned from r²SCAN without spin), with D3(BJ) added. From 1 choice of reacting atoms it relaxed 112 poses with the bonds half made, tried to climb from 16 of them to saddles, and drove the bonds from 10 other starts, and found 24 paths, repeats included. 2 of the lowest paths were then tried in DFT. The record gives one that runs downhill from the gas if there is one, and otherwise the lowest, preferring those without side reactions. Each saddle has a negative curvature in DFT, and was followed down on both sides. A lower path, or another reaction altogether, may exist. Any barrier between the gas and the path's start wasn't searched for in DFT. Beside those counts, a second search from 38 new starts, with another learned potential, offered DFT one further path. The lowest product was also sought by a second search, from new starts.", "clusters": "A value “on a cluster” is the slab's in HSE06-D3(BJ), plus the named method's less HSE06-D3(BJ)'s on H16Ge3OSi6, which is cut from each structure around the reacting atoms, with H on its 12 cut bonds. A gas is its own cluster. Those runs are PySCF's, all-electron and scalar-relativistic (X2C), with density fitting and no counterpoise correction. The functionals are in x2c-TZVPPall with added diffuse functions, and the VV10 and rVV10 terms are evaluated on densities that were converged without them. Whatever the cluster leaves out, such as most of a molecule's binding by dispersion, stays the hybrid's. As a test of the cut, the change from r²SCAN+rVV10 to HSE06-D3(BJ) in the barrier differs by 0.02 eV between cluster and slab, or 1% of that value. In six steps of deposition, ωB97M-V's values on a cluster lay a mean 0.07 eV (6%) from its values on the whole slab in our DFT code, mostly binding more, and 0.19 eV (25%) for one adsorption.", "zero_point_terms": "They are harmonic, from the vibrations of 11 atoms at and around the reacting bonds, with all the others held. DFT's are from central differences of 0.03 Å, which soften the turning of an X–H, so that a free H₂'s or HF's reads up to about 200i cm⁻¹. "}, "known_errors": ["Where 17 saddles from the same search were set against experiments, mostly for small molecules on silicon and metals, r²SCAN+rVV10's energy from the gas was off by 0.38 eV on average (70% of their mean size), and too low in 16. Against seven measured activation energies of eliminations from silanes, halodisilanes and germanes in the gas, r²SCAN+rVV10 with zero-point terms was off by 0.18 eV on average (8%), and missed our mark on the changes between like reactions (0.28 eV off, or about 100% of their mean size). On those molecules ωB97M-V (7%) and CCSD(T) (5%) met our marks. The highest step of one atom's removal didn't predict the measured activation energies of eight whole etches of Si and SiO₂, and missed our mark. Three of those, all by halogens or their atoms, had a stage for which no path to a stable product was found, and the other five were off by 0.8 eV on average (about 80%). These checks, and any counts of repeated searches, are from calculations in our DFT code, another code. The quickest 26 of 28 steps that were searched afresh in both codes had the same sort of outcome, though in one a search found only a part of the path. Their r²SCAN+rVV10 barriers and other energies differed by a mean 0.018 eV (under 2%), and by at most 0.05 eV but for two reaction energies (0.13 and 0.28 eV), whose searches probably found different products. The other 2 weren't compared.", "In a random 44 steps with a whole barrier, a harder search from another seed moved that by a mean 0.04 eV (3%), and lowered no highest saddle by over 0.05 eV, but in two it found only a barrier 0.3 or 0.5 eV (5 or 48%) higher. Of eight with a partial or stray path, it lowered one by 1.05 eV (75% of those barriers' mean). Of 11 with no barrier, it gave a saddle in one. ", "Energies are electronic ones, extrapolated to no smearing, with no zero-point, thermal or entropy terms and no spin–orbit coupling. They hold for this slab and coverage, and the slab's size wasn't varied for this case."], "doubts": ["The alloy is one random arrangement, with each layer half Ge and every dimer Si–Ge, whereas Ge gathers at a real face."], "reacting_bonds": {"mechanism_searched": "The reacting Ge atom gains OH, and the Si atom from which it parts gains H.", "site_and_mechanism": "directly", "bonds_to_form": ["Ge54–O81", "Si55–H82"], "bonds_to_break": ["O81–H82", "Ge54–Si55"]}, "outcome": "One saddle was found on the path.", "values": [{"quantity": "barrier", "definition": "The energy of the saddle less that of the adsorbed complex. The path itself starts 0.08 eV above the latter, and no barrier between those two was calculated.", "eV": {"r²SCAN+rVV10": 1.52, "HSE06-D3(BJ)": 1.52, "rev-vdW-DF2": 1.36, "RPBE": 1.38, "ωB97M-V on a cluster": 1.63}, "agreement": "The slab's 3 methods with dispersion span 0.16 eV, or 11% of r²SCAN+rVV10's value.", "zero_point_term_to_add_eV": {"r²SCAN+rVV10": -0.02}}, {"quantity": "saddle's energy from the gas", "definition": "The energy of the saddle less that of the reactants apart. It's negative where the saddle lies below the gas's level.", "eV": {"r²SCAN+rVV10": 1.26, "HSE06-D3(BJ)": 1.29, "rev-vdW-DF2": 1.14, "RPBE": 1.52, "ωB97M-V on a cluster": 1.41}, "agreement": "The slab's 3 methods with dispersion agree on the sign, and span 0.15 eV, or 12% of r²SCAN+rVV10's value. RPBE, without dispersion, has the same sign as r²SCAN+rVV10.", "zero_point_term_to_add_eV": {"r²SCAN+rVV10": 0.03}}, {"quantity": "reverse barrier", "definition": "The energy of the saddle less that of the path's end.", "eV": {"r²SCAN+rVV10": 1.34, "HSE06-D3(BJ)": 1.28, "rev-vdW-DF2": 1.19, "RPBE": 1.19, "ωB97M-V on a cluster": 1.5}, "agreement": "The slab's 3 methods with dispersion span 0.15 eV, or 11% of r²SCAN+rVV10's value.", "zero_point_term_to_add_eV": {"r²SCAN+rVV10": 0.05}}, {"quantity": "largest rise", "definition": "Each method's own largest rise from one state to a later one, between the reactants and the products, among the states that it calculated. In r²SCAN+rVV10 it's from the adsorbed complex to the saddle.", "eV": {"r²SCAN+rVV10": 1.52, "HSE06-D3(BJ)": 1.52, "rev-vdW-DF2": 1.36, "RPBE": 1.52, "ωB97M-V on a cluster": 1.63}, "agreement": "The slab's 3 methods with dispersion span 0.16 eV, or 11% of r²SCAN+rVV10's value.", "zero_point_term_to_add_eV": {"r²SCAN+rVV10": -0.02}}, {"quantity": "adsorption energy", "definition": "The energy of the adsorbed complex less that of the reactants apart. It's negative where the gas binds, before it reacts. Only places near the reacting sites were searched.", "eV": {"r²SCAN+rVV10": -0.26, "HSE06-D3(BJ)": -0.23, "rev-vdW-DF2": -0.22, "RPBE": 0.13, "ωB97M-V on a cluster": -0.22}, "agreement": "The slab's 3 methods with dispersion agree on the sign, and span 0.04 eV, or 15% of r²SCAN+rVV10's value. RPBE, without dispersion, has the opposite sign to r²SCAN+rVV10.", "zero_point_term_to_add_eV": {"r²SCAN+rVV10": 0.05}}, {"quantity": "reaction energy", "definition": "The energy of the path's end less that of the reactants apart. It's negative where the step releases energy. The product is the minimum in which this path ends, and may not be the lowest.", "eV": {"r²SCAN+rVV10": -0.08, "HSE06-D3(BJ)": 0.02, "rev-vdW-DF2": -0.05, "RPBE": 0.33, "ωB97M-V on a cluster": -0.09}, "agreement": "The slab's 3 methods with dispersion lie on both sides of zero, and span 0.10 eV. RPBE, without dispersion, has the opposite sign to r²SCAN+rVV10.", "zero_point_term_to_add_eV": {"r²SCAN+rVV10": -0.02}}, {"quantity": "reaction energy to the lowest product found", "definition": "The same equation's energy, to the lowest product found, which was built from another form of it by exchanging the places of unlike groups on one or two atoms, and relaxed by DFT. No path to that product was calculated. This case's series take this value. Its route or site: directly. In it Ge54 is bonded to H78, O81, Si43 and Ge46; Si55 is bonded to H82, H79, Si47 and Si48; O81 is bonded to H83 and Ge54; H82 is bonded to Si55.", "eV": {"r²SCAN+rVV10": -0.18, "HSE06-D3(BJ)": -0.06, "rev-vdW-DF2": -0.13, "RPBE": 0.35}, "agreement": "The slab's 3 methods with dispersion agree on the sign, and span 0.12 eV, or 67% of r²SCAN+rVV10's value. RPBE, without dispersion, has the opposite sign to r²SCAN+rVV10."}], "rate_constants": {"about": "log₁₀ of rates in s⁻¹ over one saddle at one site, by harmonic transition-state theory. Each takes its method's energies, and r²SCAN+rVV10's quantum vibrations of the atoms that the zero-point terms cover, with those under 50 cm⁻¹ raised to that. The spread is that of the methods with dispersion. It isn't the whole error, since tunnelling, other paths, anharmonic motion and the other atoms' entropy are left out. None is given where a barrier is too low for the theory, or from a molecule that the method binds by under 3kT. They haven't been checked against measurements, and aren't rates of growth or etching.", "tables": [{"of": "From the gas over the saddle. It's for a free site and an ideal gas at 1 Torr, and holds while adsorbed molecules mostly desorb again. None is given where they would mostly fill the site.", "rates": [{"celsius": 25, "log10_per_second": {"r²SCAN+rVV10": -18.9, "HSE06-D3(BJ)": -19.4, "rev-vdW-DF2": -16.8, "RPBE": -23.1, "ωB97M-V on a cluster": -21.4}, "spread_in_decades": 4.6}, {"celsius": 250, "log10_per_second": {"r²SCAN+rVV10": -9.5, "HSE06-D3(BJ)": -9.8, "rev-vdW-DF2": -8.3, "RPBE": -11.9, "ωB97M-V on a cluster": -10.9}, "spread_in_decades": 2.6}, {"celsius": 600, "log10_per_second": {"r²SCAN+rVV10": -4.3, "HSE06-D3(BJ)": -4.5, "rev-vdW-DF2": -3.6, "RPBE": -5.8, "ωB97M-V on a cluster": -5.2}, "spread_in_decades": 1.6}]}, {"of": "From the adsorbed complex over the saddle. The molecule can desorb instead, so this doesn't rank gases by how readily they react.", "rates": [{"celsius": 25, "log10_per_second": {"r²SCAN+rVV10": -13.2, "HSE06-D3(BJ)": -13.3, "rev-vdW-DF2": -10.5, "RPBE": null, "ωB97M-V on a cluster": -15.1}, "spread_in_decades": 4.6}, {"celsius": 250, "log10_per_second": {"r²SCAN+rVV10": -2.4, "HSE06-D3(BJ)": -2.5, "rev-vdW-DF2": -0.9, "RPBE": null, "ωB97M-V on a cluster": -3.5}, "spread_in_decades": 2.6}]}, {"of": "Backwards from the path's end over the saddle.", "rates": [{"celsius": 25, "log10_per_second": {"r²SCAN+rVV10": -11.4, "HSE06-D3(BJ)": -10.3, "rev-vdW-DF2": -8.9, "RPBE": -8.8, "ωB97M-V on a cluster": -14.1}, "spread_in_decades": 5.2}, {"celsius": 250, "log10_per_second": {"r²SCAN+rVV10": -1.3, "HSE06-D3(BJ)": -0.6, "rev-vdW-DF2": 0.2, "RPBE": 0.3, "ωB97M-V on a cluster": -2.8}, "spread_in_decades": 3.0}, {"celsius": 600, "log10_per_second": {"r²SCAN+rVV10": 4.1, "HSE06-D3(BJ)": 4.5, "rev-vdW-DF2": 5.0, "RPBE": 5.0, "ωB97M-V on a cluster": 3.2}, "spread_in_decades": 1.8}]}]}, "states": {"about": "All of these are r²SCAN+rVV10's, unless a key names another method. An atom's number is its place in the cell, and a bonded neighbour is any atom within about 1.3 times the sum of the covalent radii, which at a saddle can be a mere contact. Energies count from the surface before the step, with any arriving gas far away. An imaginary wavenumber is from DFT's curvature along a direction that the optimiser's model gave, so its size is roughly a lower limit. Stiff vibrations are the harmonic ones above 1300 cm⁻¹, of the atoms around the reacting bonds alone. A slab's gap and edges are those of the whole thin slab at its k-points, surface states and underside included, so they aren't the material's own. Those points omit Γ, so they can overstate even the slab's gap, and serve only to compare states. Where a molecule has no bound empty level, its LUMO is a state of its box. The dipole is the whole cell's, and is positive where its positive end is on top. Bader's charges are left out where their basins were doubtful, and on a slab with covalent bonds between like atoms, where their signs can mislead. Hirshfeld's are on another scale, and are usually several times smaller. ", "in_order": [{"state": "the surface before the step", "is": "a minimum", "lengths_Å": {"Ge54–Si55": 2.46}, "stiff_vibrations_per_cm": [2058, 2155], "bonded_neighbours_Å": {"Ge54": "H78 1.54, Si43 2.40, Si55 2.46, Ge46 2.44", "Si55": "H79 1.49, Si47 2.35, Si48 2.36, Ge54 2.46"}, "hirshfeld_charges_e": {"Ge54": 0.06, "Si55": 0.07}, "gap_eV": {"r²SCAN+rVV10": 1.68, "HSE06-D3(BJ)": 2.07}, "band_edges_from_the_vacuum_eV": {"r²SCAN+rVV10": {"highest_filled": -5.06, "lowest_empty": -3.38}, "HSE06-D3(BJ)": {"highest_filled": -5.26, "lowest_empty": -3.19}}, "dipole_e_Å": 0.01}, {"state": "the arriving gas", "is": "a molecule of H₂O", "lengths_Å": {"O81–H82": 0.96}, "stiff_vibrations_per_cm": [1629, 3778, 3882], "bonded_neighbours_Å": {"O81": "H82 0.96, H83 0.96", "H82": "O81 0.96"}, "hirshfeld_charges_e": {"O81": -0.31, "H82": 0.15}, "homo_lumo_gap_eV": {"r²SCAN+rVV10": 7.19, "HSE06-D3(BJ)": 7.95}}, {"state": "the adsorbed complex", "is": "a minimum off the path, the lowest that was found with the gas whole, which may lie at another site", "energy_eV": -0.26, "lengths_Å": {"O81–H82": 0.97, "H83–H75": 2.03, "H82–H78": 2.08}, "stiff_vibrations_per_cm": [1628, 2003, 2155, 3715, 3804], "bonded_neighbours_Å": {"H75": "Si51 1.50", "H78": "Ge54 1.55", "O81": "H83 0.97, H82 0.97", "H82": "O81 0.97", "H83": "O81 0.97"}, "hirshfeld_charges_e": {"H75": -0.07, "H78": -0.07, "O81": -0.27, "H82": 0.13, "H83": 0.13}, "gap_eV": {"r²SCAN+rVV10": 1.68, "HSE06-D3(BJ)": 2.07}, "dipole_e_Å": 0.05}, {"state": "the path's start", "is": "a minimum", "energy_eV": -0.18, "lengths_Å": {"Ge54–O81": 3.42, "Si55–H82": 3.69, "O81–H82": 0.96, "Ge54–Si55": 2.45}}, {"state": "the saddle", "is": "a saddle", "energy_eV": 1.26, "lengths_Å": {"Ge54–O81": 2.17, "Si55–H82": 2.3, "O81–H82": 1.0, "Ge54–Si55": 3.28}, "angles_deg": {"H82–O81–Ge54": 94, "Si55–Ge54–O81": 68, "O81–H82–Si55": 149, "Ge54–Si55–H82": 48}, "stiff_vibrations_per_cm": [1523, 1978, 2064, 3060, 3663], "bonded_neighbours_Å": {"Ge54": "H78 1.56, O81 2.17, Si43 2.38, Ge46 2.44", "Si55": "H79 1.51, Si47 2.33, Si48 2.34", "O81": "H83 0.97, H82 1.00, Ge54 2.17", "H82": "O81 1.00"}, "hirshfeld_charges_e": {"Ge54": 0.16, "Si55": -0.03, "O81": -0.19, "H82": 0.1}, "gap_eV": {"r²SCAN+rVV10": 1.58, "HSE06-D3(BJ)": 2.0}, "dipole_e_Å": 0.14}, {"state": "the path's end", "is": "a minimum", "energy_eV": -0.08, "lengths_Å": {"Ge54–O81": 1.81, "Si55–H82": 1.48, "O81–H82": 2.36, "Ge54–Si55": 4.26}, "stiff_vibrations_per_cm": [2018, 2154, 2214, 3803], "bonded_neighbours_Å": {"Ge54": "H78 1.55, O81 1.81, Si43 2.39, Ge46 2.44", "Si55": "H82 1.48, H79 1.49, Si47 2.34, Si48 2.35", "O81": "H83 0.96, Ge54 1.81", "H82": "Si55 1.48"}, "hirshfeld_charges_e": {"Ge54": 0.22, "Si55": 0.12, "O81": -0.31, "H82": -0.06}, "gap_eV": {"r²SCAN+rVV10": 1.74, "HSE06-D3(BJ)": 2.14}, "dipole_e_Å": 0.06}]}, "structures": {"about": "Positions in Å of the reacting groups and the atoms that hold them, with the vacuum along +z. The minima and saddles are r²SCAN+rVV10's. The slab is periodic in its plane, so two bonded atoms may be printed a cell apart.", "the path's start": "Si43 4.07 9.77 13.86; Ge46 1.29 6.99 13.93; Si47 -1.28 9.61 13.92; Si48 1.45 12.34 13.85; Ge54 2.26 8.86 15.15; Si55 0.51 10.58 15.11; H78 2.66 8.47 16.58; H79 0.12 11.00 16.48; O81 2.65 10.99 17.80; H82 2.62 11.95 17.81; H83 3.59 10.78 17.92", "the saddle": "Si43 4.13 9.80 13.80; Ge46 1.25 6.95 13.93; Si47 -1.28 9.65 13.97; Si48 1.40 12.33 13.86; Ge54 2.77 8.41 15.17; Si55 0.41 10.69 15.20; H78 3.72 7.46 15.96; H79 -0.27 11.43 16.32; O81 2.57 9.34 17.12; H82 1.88 9.99 16.82; H83 3.38 9.84 17.32", "the path's end": "Si43 4.14 9.76 13.84; Ge46 1.30 6.95 13.95; Si47 -1.33 9.65 13.93; Si48 1.41 12.39 13.84; Ge54 3.00 8.16 15.21; Si55 -0.04 11.14 15.20; H78 4.06 7.11 15.63; H79 -0.98 12.11 15.85; O81 2.38 8.84 16.76; H82 0.72 10.44 16.26; H83 2.89 8.48 17.50"}, "run_times": ["search for the step's paths with the learned potential PET-MAD and D3(BJ) (83 atoms): 1,757 s on 16 vCPUs (AMD EPYC).", "starts for a second search with the learned potential PET-MAD and D3(BJ) (83 atoms): 264 s on 8 vCPUs (AMD EPYC).", "searches for saddles and their ends with a learned potential, and not DFT (83 atoms): 33 s on one shared H100.", "single points on a second search's paths with the learned potential PET-MAD and D3(BJ) (83 atoms): 28 s on 4 vCPUs (Intel Xeon).", "search for the lowest product with the learned potential PET-MAD and D3(BJ) (83 atoms): 174 s on 16 vCPUs (Intel Xeon).", "first guesses at the step's saddles with the learned potential PET-MAD and D3(BJ) (83 atoms): 323 s on 16 vCPUs (AMD EPYC).", "relaxations with a learned potential, and not DFT (83 atoms): 46 s on one shared H100.", "checks of the proposed structures with the learned potential PET-MAD and D3(BJ) (83 atoms): 39 s on 8 vCPUs (AMD EPYC).", "single points of a molecule or a capped cluster in HSE06-D3(BJ), ωB97M-V, r²SCAN+rVV10, in a triple-zeta basis, in PySCF, 4 runs (23 to 26 atoms): 232 to 302 s each on 16 vCPUs (AMD EPYC, Intel Xeon).", "single points of a molecule or a capped cluster in HSE06-D3(BJ), ωB97M-V, r²SCAN+rVV10, in a triple-zeta basis, in PySCF (3 atoms): 12 s on 8 vCPUs (AMD EPYC)."]}